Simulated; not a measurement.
{"formula": "LiLa2ReO6", "space_group": "P2_1/c", "property": "lattice thermal conductivity", "of": {"temperature_K": 600}, "method": {"name": "the phonons' Boltzmann equation with three-phonon, four-phonon and isotope scattering but none by spins, and wave-like tunnelling between branches, on forces from r²SCAN", "program": "The DFT code, phono3py 4.13 and FourPhonon 1.3, with our own scripts for the force constants", "known_error": "Our test against measurement left out runs that failed such a check."}, "notes": ["The crystal is taken as perfectly ordered, and any mixing of its elements on one kind of site, as in a solid solution, would usually lower the conductivity, and greatly if their masses differ widely.", "Wavevectors q are in the reciprocal axes of the conventional cell.", "The values leave out spin–orbit coupling.", "The remaining notes are on the crystal's structure and ground state.", "The magnetic orders were compared without spin–orbit coupling, which is strong on Re, and can change which is lowest.", "r²SCAN can choose the wrong magnetic order, or give one to a crystal that really has none."], "caution": "Some of these results are doubtful; see the notes after them.", "values": {"conductivity_W_per_m_K": null}, "structure": {"cell": {"a": 5.603, "b": 5.715, "c": 9.555, "beta": 125.19}, "sites": [["Li", "2a", 0, 0, 0], ["La", "4e", 0.2337, 0.0508, 0.747], ["Re", "2d", 0.5, 0, 0.5], ["O", "4e", 0.1653, 0.1995, 0.4541], ["O", "4e", 0.2637, 0.7224, 0.4551], ["O", "4e", 0.3449, 0.0192, 0.259]], "relaxed_in": "r²SCAN", "starting_structure": "a calculated one from the Materials Project"}, "ground_state": {"method": "r²SCAN", "program": "dft", "energy_above_hull_meV_per_atom": 35, "magnetic_order": "antiferromagnetic"}, "notes_on_the_results": {"notes": ["The conductivity isn't settled, since the fitted force constants miss the cubic forces by 37.0%, where the limit is 25%. That is a failure of the fit, which in a magnet or a metal can come of the electrons changing their state as the atoms move.", "Its phonons' widths are on average 8.5% of their frequencies, where we trust this perturbation theory only up to 8%. The solution itself came to 1.55 W/(m K), as a mean over directions. That and the figures below may be far off, and count as no values. In our tests, crystals that were too anharmonic mostly came out at 0.4 to 0.9 times their measured conductivities, but CuI at 4 times. The force constants were fitted to the forces in 34 randomly displaced supercells, with Born charges found by perturbation theory with PBEsol+U, on the crystal as relaxed in that, with a U of 2.5 eV on Re.", "By direction, the solution came to 1.65 W/(m K) along a, 1.17 along b and 1.72 along c, and its principal values are 1.17, 1.63 and 1.84. The lowest lies along b.", "The forces are those of the antiferromagnetic state that was calculated, at 0 K. Its spins then have less symmetry than the crystal, so the fit averages the force constants over their domains, and misses the harmonic forces by 1.8%. Heat that the spins carry is left out, and so is their scattering of phonons. That scattering would lower the lattice's part, above all where the spins are disordered. In our test at 300 K, MnF₂, MnO and MnTe, and NiO and Fe₂O₃ with a U, came out at 0.7 to 1.4 times their measured conductivities, but Cr₂O₃ at 3.4 times.", "The heat capacity is 3.13 MJ/(m³ K). In displacements as large as classical thermal motion's, the cubic forces are 26% of the harmonic ones. The strongest bonds set that figure, which says little of a loosely held atom. Over all the modes, most of which carry little heat, the phonons' widths are on average 8.5% of their frequencies. Four-phonon collisions make 10% of the scattering of those that carry the heat.", "Half of the heat is carried by phonons below 51 cm⁻¹, and nine tenths below 339, in a spectrum that reaches 717. Half is carried by free paths of over 7.9 nm, in modes that hold 0.65% of the heat capacity. Half is carried by phonons that are faster than 2.4 km/s, and half by those that live longer than 3.0 ps. These medians follow whichever modes still carry the heat, so more scattering can raise them.", "By frequency, in steps of 100 cm⁻¹ from zero, the shares of the heat are 78, 9, 2, 3, 1 and 3%, with 4% above 600. By branch, counted from the lowest at each wavevector, the first 6 carry 20, 23, 23, 4, 4 and 2%, and the other 54 together 25%.", "These are the 8 modes with the largest shares of the heat on this mesh of 315 wavevectors, each with its number of equivalent wavevectors, its frequency, speed and lifetime, and their joint share: branch 3 at q = (1/9, 0, 0), ×2, 40 cm⁻¹, 4.7 km/s, 10 ps, 4.4%; branch 3 at q = (0, 0, 1/5), ×2, 44 cm⁻¹, 4.9 km/s, 7.1 ps, 3.4%; branch 3 at q = (1/9, 0, −1/5), ×2, 35 cm⁻¹, 4.7 km/s, 7.7 ps, 3.1%; branch 1 at q = (1/9, 0, 0), ×2, 19 cm⁻¹, 2.6 km/s, 18 ps, 2.4%; branch 2 at q = (0, 0, 1/5), ×2, 26 cm⁻¹, 2.8 km/s, 14 ps, 2.3%; branch 3 at q = (0, 1/7, 1/5), ×4, 57 cm⁻¹, 4.2 km/s, 3.3 ps, 2.1%; branch 3 at q = (1/9, 1/7, −1/5), ×4, 51 cm⁻¹, 4.1 km/s, 3.3 ps, 2.0%; branch 1 at q = (0, 0, 1/5), ×2, 23 cm⁻¹, 2.7 km/s, 13 ps, 1.9%. The modes nearest Γ also stand for the longer waves that the mesh misses, so their shares, and those of the lowest frequencies, depend on the mesh.", "It would be 7% higher without four-phonon scattering, the same with one isotope of each element, and the same by relaxation times, which treat every collision as resisting the flow. Tunnelling between modes gives 38% of it, or 0.59 W/(m K), which is left out of the shares of the heat above. Our own correction for the longest sound waves, which phono3py's mesh samples poorly, gives 10% of the conductivity. In grains of 100 nm, whose walls scatter every phonon, it is 1.42 W/(m K), or 92% as much. That includes 0.59 W/(m K) of tunnelling, which was calculated again with the walls' scattering added to the modes' widths. Of the heat in those grains, tunnelling aside, half is carried below 56 cm⁻¹ and nine tenths below 384, and the lowest three branches carry 61%. With tunnelling, the conductivity within such a grain is 1.51 W/(m K) along a, 1.12 along b and 1.56 along c. Tunnelling isn't calculated again for the mean values without four-phonon scattering and with one isotope of each element, but is held at 0.59 W/(m K).", "By the fitted force constants, the lowest optical mode at Γ is 68 cm⁻¹, with 64% of its kinetic energy on La and 25% on Re; and the lowest mode of the waves that double the cell, at q = (0, 0, 1/2), is 51 cm⁻¹, with 54% of its kinetic energy on La, 32% on Re and 14% on O. A mode can be low because its atoms are heavy, so these shares needn't show which atom is held most loosely.", "At 600 K its phonons are strongly damped. Heat then also shifts their frequencies, which is left out, and can change the value by a third or more.", "A separate calculation of its harmonic spectrum, by frozen waves, found no imaginary mode at its own wavevectors.", "The remaining notes are on the crystal's structure and ground state.", "Without a U, the gap in r²SCAN of a compound with moments on an open d shell can be several times too narrow."]}, "run_times": {"this_property": ["Drawing of randomly displaced supercells: 3 s on 4 vCPUs (AMD EPYC).", "r²SCAN single point, 39 runs (spin-polarised): from 4.3 min (120 atoms, 18 k-points) to 29 min (200 atoms, 18 k-points) on 16 vCPUs (AMD EPYC), summing to 7.3 h.", "r²SCAN single point, with its SCF unconverged, 2 runs (200 atoms, 12 k-points, spin-polarised): 74 min to 2.5 h each on 32 vCPUs (AMD EPYC).", "r²SCAN single point, out of memory (200 atoms, 12 k-points, spin-polarised): 3 s on 32 vCPUs (AMD EPYC).", "PBEsol+U single point, 4 runs (40 atoms, spin-polarised): from 13 s (16 k-points) to 52 s (96 k-points) on 16 vCPUs (AMD EPYC), summing to 2.3 min.", "PBEsol+U search for the lowest filling of the orbitals (40 atoms, 8 k-points, spin-polarised, light settings): 6.7 min on 4 vCPUs (AMD EPYC).", "PBEsol+U relaxation (40 atoms, 36 k-points, spin-polarised, 8 steps): 51 s on 16 vCPUs (AMD EPYC).", "PBEsol+U single point with band energies, 2 runs (40 atoms, 90 k-points, spin-polarised): 75 s (bands at 36 k-points) and 2.2 min (bands at 176 k-points) on 16 vCPUs (AMD EPYC).", "PBEsol+U DFPT permittivity and Born charges with their ground state (40 atoms, 90 k-points, further k-points of its own for the field's response, spin-polarised): 6.1 min on 16 vCPUs (AMD EPYC).", "phono3py and FourPhonon, phonon Boltzmann transport with three-phonon scattering and randomly sampled four-phonon processes, after a fit of force constants to given forces (20 atoms, 315 three-phonon q-points): 11 min on 16 vCPUs (Intel Xeon).", "Together these used 243 vCPU-hours."]}}